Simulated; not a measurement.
{"formula": "Sc2VRu5Si2", "space_group": "P4/mbm", "property": "Mössbauer parameters", "of": {"nucleus": "99Ru"}, "method": {"name": "r²SCAN", "program": "dft", "known_error": "In our tests its isomer shifts missed 11 measured ones by 0.06 mm/s on average, of a range of 1.9."}, "notes": ["The parameters are for atoms at rest. Velocities are for the γ ray of 89.4 keV. The coupling is eQVzz, for the excited level's tabulated quadrupole moment Q of +231 mb (Stone, IAEA, INDC(NDS)-0833, 2021). A site's number counts its element's sites in the structure's order.", "The isomer shift is against Ru metal, from the density at the nucleus by a straight line that is fitted to the measured shifts of 11 sites. Four of those are complex ions, which we calculated in salts of our own choice. We haven't compared this nucleus's calculated couplings with measured ones."], "structure": {"cell": {"a": 9.691, "c": 3.128}, "sites": [["Sc", "4g", 0.1717, 0.6717, 0], ["V", "2a", 0, 0, 0], ["Ru", "2c", 0, 0.5, 0.5], ["Ru", "8j", 0.0677, 0.2017, 0.5], ["Si", "4g", 0.3706, 0.8706, 0]], "relaxed_in": "r²SCAN", "starting_structure": "a calculated one from the Alexandria database"}, "values": {"sites": {"Ru1": {"isomer_shift_mm_per_s": -0.26, "quadrupole_coupling_mm_per_s": 0.56, "Vzz_1e21_V_per_m2": 7.23, "asymmetry": 0.01, "Vzz_axis": "along c"}, "Ru2": {"isomer_shift_mm_per_s": -0.2, "quadrupole_coupling_mm_per_s": -0.37, "Vzz_1e21_V_per_m2": -4.79, "asymmetry": 0.18, "Vzz_axis": "at right angles to c"}}, "mean_isomer_shift_mm_per_s": -0.21}, "ground_state": {"method": "r²SCAN", "program": "dft", "energy_above_hull_meV_per_atom": 0, "magnetic_order": "none"}, "notes_on_the_results": {"notes": ["By Löwdin's projections, Ru1's d orbitals hold 7.59 electrons, and dxy + dx²−y² − (dxz + dyz)/2 − dz² is +0.15, with z along the axis of Vzz; Ru2's d orbitals hold 7.49 electrons, and dxy + dx²−y² − (dxz + dyz)/2 − dz² is −0.18, with z along the axis of Vzz. These counts move charge from anions to cations, so they compare only between sites with like neighbours, and to about 0.03 electron. A positive imbalance makes Vzz more positive, but uneven p orbitals, which aren't counted, often outweigh it."]}, "run_times": {"this_property": ["r²SCAN single point with electric field gradients, 2 runs (20 atoms): 15 s (288 k-points) and 20 s (640 k-points) on 16 vCPUs (AMD EPYC).", "r²SCAN single point (20 atoms, 288 k-points): 18 s on 16 vCPUs (AMD EPYC).", "Together these used 14 vCPU-minutes."]}}